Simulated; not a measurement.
{"formula": "LaMg2Cu9", "space_group": "P6_3/mmc", "property": "electric field gradients and quadrupole couplings", "method": {"name": "r²SCAN", "program": "dft", "known_error": "In our tests on 74 crystals, 83 quadrupole couplings of various elements lay typically 10% from the measured ones, and within 25% four times in five, though small ones can be far off."}, "notes": ["The gradients are for atoms at rest. Vzz is the tensor's principal value of largest size. A coupling is the size of eQVzz/h, for the isotope's tabulated quadrupole moment Q (Stone, IAEA, INDC(NDS)-0833, 2021). A site's number counts its element's sites in the structure's order."], "caution": "Some of these results are doubtful; see the notes after them.", "values": {"sites": {"La": {"Vzz_1e21_V_per_m2": 5.58, "asymmetry": 0.0, "isotope": "139La", "quadrupole_coupling_size_MHz": 27.8, "highest_NQR_line_MHz": 5.95}, "Mg": {"Vzz_1e21_V_per_m2": -0.02}, "Cu1": {"Vzz_1e21_V_per_m2": -3.85, "asymmetry": 0.0, "Vzz_axis": "along c", "isotope": "63Cu", "quadrupole_coupling_size_MHz": 20.5, "highest_NQR_line_MHz": 10.2}, "Cu2": {"Vzz_1e21_V_per_m2": -4.89, "asymmetry": 0.0, "Vzz_axis": "along c", "isotope": "63Cu", "quadrupole_coupling_size_MHz": 26.0, "highest_NQR_line_MHz": 13.0}, "Cu3": {"Vzz_1e21_V_per_m2": -5.45, "asymmetry": 0.0, "Vzz_axis": "along c", "isotope": "63Cu", "quadrupole_coupling_size_MHz": 29.0, "highest_NQR_line_MHz": 14.5}, "Cu4": {"Vzz_1e21_V_per_m2": -4.28, "asymmetry": 0.67, "Vzz_axis": "at 40° to its shortest bond (to Cu)", "isotope": "63Cu", "quadrupole_coupling_size_MHz": 22.7, "highest_NQR_line_MHz": 12.2}}}, "structure": {"cell": {"a": 5.039, "c": 16.077}, "sites": [["La", "2c", "1/3", "2/3", 0.25], ["Mg", "4f", "1/3", "2/3", 0.0297], ["Cu", "2a", 0, 0, 0], ["Cu", "2b", 0, 0, 0.25], ["Cu", "2d", "1/3", "2/3", 0.75], ["Cu", "12k", 0.1677, 0.3354, 0.622]], "relaxed_in": "r²SCAN", "starting_structure": "a calculated one from the Materials Project"}, "ground_state": {"method": "r²SCAN", "program": "dft", "energy_above_hull_meV_per_atom": 0, "magnetic_order": "none"}, "notes_on_the_results": {"notes": ["By Löwdin's projections, Cu2's d orbitals hold 9.74 electrons, and dxy + dx²−y² − (dxz + dyz)/2 − dz² is 0.00, with z along the axis of Vzz; Cu3's d orbitals hold 9.73 electrons, and dxy + dx²−y² − (dxz + dyz)/2 − dz² is 0.00, with z along the axis of Vzz; Cu4's d orbitals hold 9.79 electrons, and dxy + dx²−y² − (dxz + dyz)/2 − dz² is +0.01, with z along the axis of Vzz. These counts move charge from anions to cations, so they compare only between sites with like neighbours, and to about 0.03 electron. A positive imbalance makes Vzz more positive, but uneven p orbitals, which aren't counted, often outweigh it.", "At La and Mg, a coarser mesh of k-points may change the gradient by up to a quarter, or by 0.04 × 10²¹ V/m² where it is small.", "At Mg the asymmetry comes out as 0.00, and 25Mg's coupling and highest NQR line as 0.09 and 0.027 MHz. Only Vzz is given as a value, and it shows only that the gradient is near zero, since in a metal so small a one may be mostly the k-mesh's noise."]}, "run_times": {"this_property": ["r²SCAN single point with electric field gradients, 2 runs (24 atoms): 25 s (300 k-points) and 37 s (676 k-points) on 16 vCPUs (AMD EPYC).", "r²SCAN single point (24 atoms, 300 k-points): 33 s on 16 vCPUs (AMD EPYC).", "Together these used 25 vCPU-minutes."]}}